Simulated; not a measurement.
{"formula": "WMo2Te6", "space_group": "P3m1", "property": "spin–orbit splittings at the band edges", "method": {"name": "r²SCAN with spin–orbit coupling", "program": "The DFT code for the states' shares on the atoms", "known_error": "In our tests on 11 semiconductors with no atom heavier than tellurium, r²SCAN's split-off energies were typically 5% under the measured ones (in Carrier and Wei, arXiv:cond-mat/0403409), while its gaps are usually too narrow, and its spin splittings have had only one test against measurement (Sakano et al., arXiv:1205.3005)."}, "notes": ["The bands, and so the gap, were made self-consistent with spin–orbit coupling, with no atom moved.", "Coordinates of k are in the reciprocal axes of the conventional cell.", "The remaining notes are on the crystal's structure and ground state.", "Without spin–orbit coupling, a narrow gap in r²SCAN+rVV10 of a compound of Sb, Te, Hg or Tl can be too wide as well as too narrow.", "With spin–orbit coupling a gap in r²SCAN+rVV10 is usually too narrow, so it needn't be nearer the real one than the gap without."], "structure": {"cell": {"a": 3.54, "c": 22.029}, "sites": [["W", "1a", 0, 0, 0], ["Mo", "1a", 0, 0, 0.3557], ["Mo", "1b", "1/3", "2/3", 0.6777], ["Te", "1a", 0, 0, 0.5962], ["Te", "1a", 0, 0, 0.7592], ["Te", "1b", "1/3", "2/3", 0.0816], ["Te", "1b", "1/3", "2/3", 0.2743], ["Te", "1b", "1/3", "2/3", 0.4372], ["Te", "1b", "1/3", "2/3", 0.9183]], "relaxed_in": "r²SCAN+rVV10", "starting_structure": "a calculated one from the Alexandria database"}, "values": {"r²SCAN_gap_without_the_coupling_eV": 0.94, "r²SCAN_gap_with_the_coupling_eV": 0.68, "valence_top_at": "H", "conduction_bottom_at": "near k = (0.2, 0.2, 0)", "valence_split_off_energy_eV": null, "valence_spin_splitting_meV": 520, "conduction_spin_splitting_meV": 26}, "ground_state": {"method": "r²SCAN+rVV10", "program": "dft", "energy_above_hull_meV_per_atom": 22, "magnetic_order": "none"}, "notes_on_the_results": {"notes": ["Without the coupling, the conduction edge isn't a threefold level that lies clear of the other bands, so it gets no split-off energy.", "Spins at the valence edge: the band's two branches lie 521 meV apart, with their spins along [0 0 1]. The second branch is taken as the nearest level with an opposed spin that has over half in common with the edge (here 93%). That is the sum, over the atoms, of the smaller of the two states' shares on each, from a further run that projected them on atomic orbitals. A nearer level with an opposed spin lies 306 meV lower than the edge, but has only 11% in common with it by their shares on the atoms, and so is taken as another band's. The splitting includes any repulsion from that band. The edge is a valley away from the k-points at which time reversal makes them meet, so it has no linear coefficient.", "Spins at the conduction edge: the band's two branches lie 26 meV apart. The edge is a valley away from the k-points at which time reversal makes them meet, so it has no linear coefficient."]}, "run_times": {"this_property": ["r²SCAN single point, 2 runs (9 atoms): 8 s (49 k-points) and 18 s (225 k-points) on 4 vCPUs (AMD EPYC).", "r²SCAN single point with band energies, 2 runs (9 atoms, 144 k-points): 18 s (bands at 11 k-points) and 36 s (bands at 61 k-points) on 4 vCPUs (AMD EPYC).", "r²SCAN+SOC single point with band energies (9 atoms, 144 k-points, with a search for the band edges over many further k-points): 47 s on 16 vCPUs (AMD EPYC).", "r²SCAN+SOC single point with band energies (9 atoms, 144 k-points, bands at 3 k-points): 3.3 min on 4 vCPUs (Intel Xeon).", "Together these used 31 vCPU-minutes."]}}